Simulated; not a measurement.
{"formula": "NbNiRu", "space_group": "Amm2", "property": "optical response and colour of a metal", "method": {"name": "r²SCAN", "program": "dft", "known_error": "In our tests on 21 metals, its reflectance near 633 nm missed the measured one by 4 percentage points in the median, but by 19 to 28 in copper, TiN and AuAl₂, and in an earlier test by 38 in VN."}, "notes": ["The spectrum is that of independent particles, without local fields or spin–orbit coupling. The free electrons' damping isn't calculated, but taken as 0.1 eV. The transitions between bands are smeared by 0.1 eV, and their lifetimes, which would smooth peaks and dips, are left out.", "A reflectance is a flat surface's at normal incidence, and the colour is that of its mirror reflection in daylight. They and ε are means over polarisations. The film is free-standing and has that mean ε, and the sunlight is AM1.5G. The sphere is far smaller than the wavelength, and a value for a range is a mean over photon energy.", "The lowest plasmon is taken as the first energy at which ε₁ rises through zero with an ε₂ under 2, or under 5 if that zero is sharp. The strongest peak of energy loss can lie far higher. Over 8 eV ε₁ often grazes zero, so the plasmon can be many eV wide, and another zero could have counted. Its energy hasn't been tested against measurement."], "values": {"unscreened_plasma_energy_of_free_electrons_eV": 3.55, "least_unscreened_plasma_energy_over_polarisations_eV": 2.9, "polarisation_of_plasmon_and_onset": "along b", "lowest_plasmon_eV": 22.74, "interband_onset_eV": null, "reflectance_percent": {"450 nm": 63, "550 nm": 63, "633 nm": 65, "650 nm": 65}, "permittivity_at_633_nm": {"ε1": 2.1, "ε2": 42}, "interband_ε2": {"0.5 eV": 60, "0.75 eV": 65, "1 eV": 58, "1.25 eV": 53, "1.5 eV": 48, "2 eV": 41, "3 eV": 28, "5 eV": 11}, "colour_CIELAB": {"L*": 83, "a*": 1, "b*": 0, "C*": 1}, "sunlight_absorbed_by_an_opaque_piece_percent": 35, "daylight_through_a_10_nm_film_percent": 10, "width_of_hyperbolic_range_eV": 0.0, "absorption_of_a_small_sphere_in_water_um2_per_um3": {"400 to 700 nm": 7.6, "700 to 1350 nm": 2.6}, "mean_interband_ε2_from_800_to_2500_nm": 56}, "structure": {"cell": {"a": 3.648, "b": 3.902, "c": 11.734}, "sites": [["Nb", "2a", 0, 0, 0], ["Nb", "2a", 0, 0, 0.3072], ["Ni", "2a", 0, 0, 0.6481], ["Ni", "2b", 0.5, 0, 0.4883], ["Ru", "2b", 0.5, 0, 0.1518], ["Ru", "2b", 0.5, 0, 0.8208]], "relaxed_in": "r²SCAN", "starting_structure": "a calculated one from the Alexandria database"}, "ground_state": {"method": "r²SCAN", "program": "dft", "energy_above_hull_meV_per_atom": 51, "magnetic_order": "none"}, "notes_on_the_results": {"notes": ["The free electrons' plasma energy is 3.55 eV (3.5 along a, 4.1 along b and 2.9 along c). The plasmon is given for light polarised along b, where the crystal conducts best. That polarisation's ε₁ first rises through zero at 0.53 eV, but with an ε₂ of 66 that is too damped to count as a plasmon. The lowest zero that is sharp, or has little loss, is the plasmon at 22.74 eV.", "For light polarised along b, the ε₂ of the transitions between bands is already over 1 at 0.3 eV, the lowest energy that is looked at, so no onset is given. A clear window, in which it stays under 1 just above the plasmon, is looked for only where the plasmon lies under 5 eV.", "At 633 nm, by axis, ε is 10 + 44i along a, 1.9 + 40i along b and −6.0 + 43i along c. Depending on the polarisation, it reflects 63% along a, 64% along b and 67% along c, a contrast of 5 points by the unrounded values.", "The absorption of a small sphere of it in water has no strong, clear peak between 0.5 and 5 eV, but rises to 36 μm² per μm³ by 5 eV. The sphere's plasmon needs ε₁ near −3.5 and a small ε₂.", "From 1.71 eV to 2.69 eV, ε₁ is negative for one polarisation and positive for another, and that is the widest of several such stretches. But to count as hyperbolic it has to be larger in size than ε₂ in both, and no such range is 0.05 eV wide. Within that stretch it comes nearest at 2.08 eV, where ε is 6.9 + 43i along a, 1.9 + 37i along b and −5.9 + 37i along c."]}, "run_times": {"this_property": ["r²SCAN single point with independent-particle optics (6 atoms, 720 k-points, 360-point k-mesh for the optics, 105 bands, k·p interpolation between the k-points): 3.6 min on 4 vCPUs (Intel Xeon)."]}}